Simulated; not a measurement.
{"formula": "CoNi", "space_group": "P-6m2", "property": "magnetocrystalline anisotropy and orbital moments", "method": {"name": "r²SCAN with spin–orbit coupling, in the projected form, by second variation, summed by tetrahedra", "program": "dft", "known_error": "On 20 ferromagnetic metals in our tests, given their measured structures and orders, it had the measured easy direction for 16 and the anisotropy constant within a factor of two for 10, but another order can reverse its sign. r²SCAN has no unique form for spins that can tilt. On 60 random magnets with small cells, in the DFT code but with smearing, older PAW data and coarser k-meshes, the spin–orbit part in its multicollinear form, which we trust less, differed from the projected form's by a median of 21%, and had the other sign for 6. In the projected form, second variation came within 10% of self-consistent runs for 56 of the 58 of those that had both."}, "notes": ["The anisotropy field is 2K/M, the magnetic hardness is √(K/μ₀M²), and the bound on the energy product is for a coercivity as large as that field.", "The anisotropy is for 0 K, and includes the dipolar energy. We haven't tested the orbital moments against measurements.", "The remaining notes are on the crystal's structure and ground state.", "r²SCAN puts the magnetic metals Cr, Fe and Co too low in energy beside many of their compounds, so one that has been made can seem unstable, most of all where that element is among its competing phases.", "r²SCAN can give a metal moments that are too large, or that the real one lacks, and can choose the wrong order."], "structure": {"cell": {"a": 2.462, "c": 4.032}, "sites": [["Co", "1a", 0, 0, 0], ["Ni", "1d", "1/3", "2/3", 0.5]], "relaxed_in": "r²SCAN", "starting_structure": "a calculated one from the Alexandria database"}, "values": {"anisotropy_constant_MJ_per_m3": 1.67, "anisotropy_energy_meV_per_magnetic_atom": 0.11, "easy_axis": "c", "direction_is_clear_of_the_k_point_error": true, "anisotropy_field_T": 2.9, "magnetic_hardness_parameter": 1.01, "bound_on_the_energy_product_kJ_per_m3": 408, "spin_magnetisation_T": 1.43, "orbital_moments_μB": {"spins along c": {"Co": 0.076, "Ni": 0.048}, "spins along a": {"Co": 0.075, "Ni": 0.044}}}, "measured": ["Measured on Co0.5Ni0.5 (alloy, Fm-3m): magnetic anisotropy constant -0.0108 MJ/m³ (293 K, K1; composition in %).", "Measured on Co0.5Ni0.5 (alloy, Fm-3m): saturation moment per atom 1.14 μB.", "Measured on CoNi (alloy, Fm-3m): saturation moment per atom 1.235 μB (magnetic induction)."], "ground_state": {"method": "r²SCAN", "program": "dft", "energy_above_hull_meV_per_atom": 31, "magnetic_order": "ferromagnetic"}, "notes_on_the_results": {"notes": ["Spin–orbit coupling is added to the collinear state by second variation. In r²SCAN the spin moments within atomic spheres are Co 1.99, Ni 0.81 μB. The magnetic atoms are taken to be those of Co and Ni.", "The easy axis is c. Spins at right angles to it, along a, cost 0.111 meV per magnetic atom more, so K = 1.67 MJ/m³, to within about 0.07 from the k-points and how they are summed.", "In meV per magnetic atom, the energy along a less that along c is made of +0.121 from spin–orbit coupling in second variation with smearing, −0.002 from removing the smearing and −0.009 from the dipolar fields between the atoms (without a sample's shape). Half the change in each element's spin–orbit energy is Co +0.051, Ni +0.071. That splits what two elements cause together equally between them, and would add up to the first part if second order were exact.", "Orbital moments are means over a site's atoms, projected on orthogonalised (Löwdin) atomic orbitals, in second variation, and positive where parallel to the atom's spin.", "The dipolar part is summed over the spin density of the run without spin–orbit coupling. It leaves out each atom's field on itself, taking an atom to be all the points that lie nearest to it.", "In its projected form, r²SCAN sees the spin density only along the direction that is being tested, so a tilt of the spins away from that direction has no exchange field.", "The finest k-mesh has 54,675 points. The directions' energies are summed on it by tetrahedra, which have no smearing but converge more slowly with the k-mesh. The density, the spin and orbital moments and the elements' shares have a Gaussian smearing of 0.1 eV. The PAW data and the cutoff, of 561 eV, are the defaults of the DFT code.", "The remaining notes are on the crystal's structure and ground state.", "The crystal lies 31 meV per atom above another structure of this formula, one from our own calculations in space group Pmma."]}, "run_times": {"this_property": ["r²SCAN single point (2 atoms, 2,025 k-points, spin-polarised): 6 s on 4 vCPUs (Intel Xeon).", "NumPy and SciPy, dipolar sum over the spin density: 1 s on 4 vCPUs (Intel Xeon).", "r²SCAN single point with force-theorem magnetic anisotropy, continued from the converged state, 2 runs (2 atoms, 2,025 k-points, spin-polarised): 33 s (16,200-point k-mesh for the non-self-consistent bands) and 67 s (54,675-point k-mesh for the non-self-consistent bands) on 4 vCPUs (Intel Xeon).", "Together these used 7.1 vCPU-minutes."]}}